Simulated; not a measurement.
{"fragment": "Al(EtCp)(CH3)", "formula": "AlC8H12", "abbreviations": {"EtCp": "ethylcyclopentadienyl, C7H9"}, "face": "RuAl(100)", "about": "Part of a network of reactions for the thermal atomic layer deposition of RuAl on itself. The slab was cut from the crystal at rev-vdW-DF2's lattice (a = 2.993 Å), and is 8.8 Å thick, with its lowest 57% of atoms held and Al outermost. In rev-vdW-DF2 it had the lowest surface energy of 8 endings of 5 low-index faces that aren't polar, each in its smallest cell, at chemical potentials midway between those of the film's equilibria with its two neighbouring solids. In rev-vdW-DF2's tests of this slab with Cl, CO and an adatom, a finer k-mesh than the energies' moved an energy of adsorption by up to 0.02 eV (0.9%), a wider cell (where the site was the same) by 0.02 eV (0.9%), and more held layers by 0.02 eV (1.2%), where the percentages are of those energies' mean size.", "method": "Plane-wave PAW DFT. rev-vdW-DF2 made the structures and vibrations, from starts that learned potentials proposed, and r²SCAN+rVV10, optB88-vdW and RPBE are single points on those structures. optB88-vdW is close kin to rev-vdW-DF2, so their agreement shows little, and RPBE has no dispersion, so it binds large fragments too weakly. A star marks what is adsorbed. Each fragment is alone in its cell on a clean face, where a film that grows is crowded and rough. Energies are electronic, with no zero-point energy unless they say so. The slab is Al48Ru36, with its lowest 48 atoms held, in a cell of 1.07 nm² by 27.5 Å, with a dipole correction. Its k-mesh is 2×2 shifted for structures and 3×3 for energies, which are extrapolated from a Gaussian smearing of 0.2 eV. Each energy had a search for lower electronic states. rev-vdW-DF2's also tested for a magnet, and the other methods have spin only where it found one. Free molecules and solids were relaxed in rev-vdW-DF2 too, in cells and meshes of their own, and each method has one cutoff for them and the slab. Atoms count as bonded within 1.22 times the sum of their covalent radii plus 0.1 Å, and hollows of different stacking aren't told apart. Wavenumbers are with the slab held still, so by the reduced mass the stretch of a bond to one of its atoms is too low, by up to about half where that atom is much the lighter.", "search": "The learned potential PET-MAD relaxed 112 starts, which were made by docking it at random sites. It then tried 96 changes to the lowest. Another learned potential relaxed 144 more starts. DFT relaxed 5 of the proposed structures.", "known_errors": ["Against 9 binding energies of H, O and small molecules on Ru, Rh and Ir, derived from measurements, the mean absolute error was 0.33 eV (29% of the mean size) in rev-vdW-DF2, 0.49 (43%) in r²SCAN+rVV10, 0.33 (29%) in optB88-vdW and 0.29 (25%) in RPBE. In rev-vdW-DF2, all of them were too strong. RPBE's error is mostly that of NH₃ and two alkanes, which it binds too weakly or not at all. In rev-vdW-DF2, 7 differences between them of over 0.2 eV (0.61 on average) were 25% off, and 100% had the right sign. So rev-vdW-DF2 missed our pass mark (0.2 eV and 25%, with differences under 50% off and 85% right in sign). Trends between faces are barely tested. No measured case had a halogen, a precursor or a large ligand, or was on Mo or a compound.", "In all 26 whole reactions that were checked against tabulated enthalpies (of metal halides, carbonyls and RuO₄), all four methods put the way from the gaseous precursor to the film too far uphill, by a mean 1.6 to 1.9 eV a molecule (47% to 57% of the mean size). Their spread doesn't show this error, and how it's shared among the steps is unknown.", "A random 75 early fragments were searched again, about three times as hard and from another seed. In rev-vdW-DF2 that found a state over 0.1 eV lower (3% of a mean formation energy) in 6 of them, by at most 0.8 eV. The larger ones among them had had about 50 to 65 starts on PET-MAD, where later ones have 112."], "first_starts_that_became_something_else_on_PET-MAD": {"Al(EtCp)* + CH3*": 1, "Al(cyclo[C(CH2CH3)CCHCHCH])(CH3)* + H*": 1}, "formation_energy_eV": {"reaction": "Al(solid) + 8 CH4(g) → Al(EtCp)(CH3)* + 10 H2(g)", "rev-vdW-DF2": 6.47, "r²SCAN+rVV10": 7.46, "optB88-vdW": 6.28, "RPBE": 8.91, "range": "2.63 eV, 36% of their mean size (1.18 eV without RPBE)", "signs": "agree"}, "in_rev-vdW-DF2": {"bonded": "Al to 4 Al and 1 Ru; C to 1 Al (×3)", "bonds_to_the_slab_Å": {"Al1–Ru(s)": [2.51], "Al1–Al(s)": [2.53, 2.58, 2.87, 2.93], "C14–Al(s)": [2.27], "C16–Al(s)": [2.24], "C18–Al(s)": [2.11]}, "own_bonds_Å": {"Al1–C2": 1.98, "C6–C10": 1.53, "C10–C13": 1.5, "Al1–C14": 2.14, "C13–C14": 1.51, "Al1–C16": 2.16, "C14–C16": 1.6, "C16–C18": 1.57, "C13–C20": 1.37, "C18–C20": 1.46}, "bader_charge_e": -1.04, "bader_charges_e": {"Al1": 2.0, "C2": -0.71, "C6": 0.02, "C10": 0.05, "C13": -0.16, "C14": -0.78, "C16": -0.79, "C18": -0.5, "C20": -0.11}, "work_function_eV": {"clean": 3.36, "with_it": 3.32}, "d_band_centre_of_the_bonded_atoms_when_clean_eV": -1.24, "largest_move_of_a_slab_atom_Å": 0.35, "poses_and_their_eV_above_it_on_the_structures_mesh": [["Al to 4 Al and 1 Ru; C to 1 Al (×3)", 0.0], ["Al to 4 Al and 1 Ru; C to 1 Al", 0.25], ["Al to 4 Al and 1 Ru; C to 1 Al (×3)", 0.72]], "structure_Å": "Al1 0.00 0.00 1.59; C2 -0.93 0.69 3.19; H3 -1.35 1.70 3.04; H4 -0.26 0.73 4.06; H5 -1.78 0.04 3.45; C6 2.45 -5.21 3.53; H7 1.97 -6.10 3.95; H8 3.11 -4.79 4.30; H9 3.08 -5.53 2.68; C10 1.40 -4.19 3.09; H11 0.69 -4.66 2.38; H12 0.77 -3.90 3.96; C13 1.94 -2.91 2.50; C14 1.03 -1.73 2.29; H15 0.36 -1.69 3.17; C16 2.02 -0.47 2.21; H17 1.98 0.12 3.14; C18 3.45 -1.11 2.10; H19 4.20 -0.59 2.72; C20 3.26 -2.51 2.48; H21 4.10 -3.18 2.71; Ru(s) -0.22 0.07 -0.92; Al(s) 2.05 0.45 0.17; Al(s) -2.44 -0.36 0.01; Al(s) 0.29 -2.15 0.19; Al(s) -0.68 2.29 0.00; Al(s) 4.27 -1.17 0.15"}, "run_times": ["a search for a fragment's poses with the learned potential PET-MAD (105 atoms): 1,073 s on 16 vCPUs (AMD EPYC).", "relaxations with a learned potential, and not DFT (105 atoms): 36 s on one shared H100.", "rev-vdW-DF2 relaxation of a slab, 6 runs (84 to 105 atoms): 28 to 590 s each on 16 vCPUs (AMD EPYC).", "rev-vdW-DF2 single point on a slab, with a search for lower electronic states, 3 runs (84 to 105 atoms): 16 to 384 s each on 16 vCPUs (AMD EPYC).", "r²SCAN+rVV10 single point on a slab, with a search for lower electronic states, 2 runs (84 to 105 atoms): 105 to 264 s each on 16 vCPUs (AMD EPYC).", "optB88-vdW single point on a slab, with a search for lower electronic states, 2 runs (84 to 105 atoms): 30 to 67 s each on 16 vCPUs (AMD EPYC, Intel Xeon).", "RPBE single point on a slab, with a search for lower electronic states, 2 runs (84 to 105 atoms): 25 to 46 s each on 16 vCPUs (AMD EPYC).", "rev-vdW-DF2 force constants of an adsorbate by finite differences in the DFT code, 4 runs (105 atoms): 485 to 654 s each on 16 vCPUs (AMD EPYC)."]}